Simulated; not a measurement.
{"material": "amorphous Si₆₆Al₁₆La₉Mg₉ oxynitride with 26% N", "family": "silicate glasses and oxynitrides", "design": {"base": "Si", "second": "La", "second_percent": 9, "third": "Mg", "third_percent": 9, "fourth": "Al", "fourth_percent": 16, "nitrogen": 26}, "nominal_atomic_percent": {"Al": 6.2, "La": 3.49, "Mg": 3.49, "N": 15.92, "O": 45.31, "Si": 25.58}, "method": "One cell of this glass, which learned potentials quenched from the melt and DFT then relaxed. One cell's values scatter about the glass's. Springs kept the hot anions from pairing. So fast a quench leaves more disorder than a real glass has, and the composition may really crystallise or unmix. VASP then calculated the cells in r²SCAN+rVV10 at one k-point, without spin. A cell counts as relaxed if no force is over 0.15 eV/Å. A learned potential proposes how the ions follow a strain or a field, and directions in which it slides are pinned. That can leave one cell's modulus a fifth too high. The moduli are Voigt's averages, an upper bound. Neighbours are counted within 1.32 times the cation's usual distance to its three nearest anions, and their means are over the cations. The mean bond length averages each kind of bond's median. The formation energy is from the elements' crystals and molecules, whose runs had their own cutoff and k-meshes, with no correction. The electrons' responses are plain r²SCAN's. The spectrum is of independent electrons on a finer mesh, with the empty bands raised by HSE06's shift. Tauc's line is fitted where α is 30,000 to 200,000 per cm, and no gap is given where it ends well below the cells' lowest transitions. The index is at 633 nm, from ε∞ in a finite field, with that spectrum's dispersion.", "check_against_measurements": {"summary": "Against measurements on dense films and bulk glasses of oxides and oxynitrides, this method's mean error, and its root-mean-square error in a change, were: density 1% low and 5% (45 cases); Young's modulus 18% low and 21% (29 cases); index 1% high and 3% (34 cases); dielectric constant κ 3% low and 37% (76 cases); Tauc gap 13% low and 23% (31 cases, and 1 with no value). Over amorphous materials of all sorts, they were 1% high and 2% for 50 bond lengths, and 1% high and 13% for 53 coordination numbers. No formation energy or thermal conductivity was compared.", "properties": {"density": {"bar": "met", "least_change_taken_as_resolved": "12%"}, "Young's modulus": {"bar": "missed, with an error in a change of 21% (23% among films), against a bar of 11% and 64% for predicting no change", "least_change_taken_as_resolved": "26%"}, "refractive index": {"bar": "missed, with an error in a change of 4.1% among films, against a bar of 3.5% and 19% for predicting no change", "least_change_taken_as_resolved": "7%"}, "dielectric constant κ": {"bar": "missed, with an error in a change of 37% (45% among films), against a bar of 15% and 90% for predicting no change", "least_change_taken_as_resolved": "57%"}, "Tauc gap": {"bar": "missed, with an error in a change of 23%, against a bar of 9% and 39% for predicting no change", "least_change_taken_as_resolved": "26%"}, "mean bond length": {"bar": "missed, with an error in a change of 2.7% among films, against a bar of 2% and 22% for predicting no change", "least_change_taken_as_resolved": "4%"}, "mean coordination number": {"bar": "missed, with an error in a change of 13% (15% among films), against a bar of 10% and 69% for predicting no change", "least_change_taken_as_resolved": "17%"}}}, "atoms_in_the_cell": {"Al": 6, "La": 4, "Mg": 3, "N": 16, "O": 46, "Si": 26}, "density_g_per_cm3": 3.311, "youngs_modulus_gpa": 117.509, "mean_coordination": 4.462, "mean_bond_length_angstrom": 1.88, "formation_energy_ev_per_atom": -2.571, "static_dielectric_constant": 9.707, "refractive_index": 1.75, "tauc_gap_ev": 5.532, "bulk_modulus_gpa": 84.735, "shear_modulus_gpa": 46.305, "electronic_dielectric_constant": 3.012, "hse06_gap_between_levels_at_gamma_ev": 4.594, "failures": [], "structure_from_the_learned_potential": {"cubic_cell_side_angstrom": 10.759, "positions_angstrom": {"Al": [[4.976, 6.153, 6.394], [1.819, 6.86, 2.083], [9.807, 5.472, 4.825], [9.41, 2.875, 4.217], [5.407, 0.205, 9.778], [9.849, 5.167, 1.539]], "La": [[8.703, 9.742, 0.582], [0.308, 4.014, 7.72], [3.75, 9.624, 6.515], [2.678, 3.884, 3.841]], "Mg": [[2.458, 7.008, 8.13], [7.354, 5.608, 9.744], [8.397, 1.797, 9.19]], "N": [[1.866, 0.191, 6.091], [10.062, 10.393, 6.744], [4.226, 1.589, 10.4], [8.198, 9.361, 4.896], [9.687, 8.537, 2.545], [3.755, 1.938, 5.125], [6.012, 3.091, 4.066], [0.664, 8.512, 4.966], [1.741, 8.695, 2.34], [6.602, 5.204, 6.117], [6.683, 5.157, 3.03], [0.587, 6.423, 8.718], [9.155, 3.973, 5.746], [7.536, 3.654, 8.331], [0.155, 10.609, 3.89], [0.452, 6.252, 0.98]], "O": [[9.468, 7.909, 7.046], [6.676, 7.257, 8.993], [1.768, 6.293, 3.775], [4.309, 9.582, 2.32], [9.981, 4.703, 3.256], [5.212, 9.629, 8.619], [2.871, 9.929, 0.151], [3.377, 6.387, 9.896], [2.685, 3.789, 9.323], [6.469, 1.304, 8.877], [0.483, 5.855, 5.851], [10.171, 1.951, 8.276], [6.085, 2.232, 6.51], [8.801, 6.819, 4.596], [8.153, 5.813, 0.979], [7.442, 9.407, 7.465], [9.859, 3.645, 0.597], [8.512, 1.337, 4.508], [1.045, 0.117, 9.106], [5.091, 4.911, 10.335], [3.434, 3.257, 1.812], [2.099, 0.632, 2.239], [4.8, 3.368, 8.455], [3.184, 1.474, 7.847], [8.318, 2.878, 2.536], [0.707, 8.632, 10.377], [0.426, 2.468, 3.671], [6.141, 10.201, 0.431], [6.022, 0.35, 4.866], [7.225, 7.804, 2.737], [8.903, 5.586, 7.853], [10.293, 1.147, 1.641], [9.349, 7.353, 9.797], [3.9, 5.58, 7.66], [8.223, 1.474, 0.308], [4.999, 1.171, 2.19], [5.741, 6.871, 0.945], [6.038, 3.159, 1.192], [3.379, 6.125, 1.707], [2.76, 7.339, 6.138], [1.702, 3.082, 6.233], [9.209, 10.572, 9.271], [2.569, 8.907, 8.444], [7.118, 10.474, 2.712], [5.389, 7.836, 6.769], [4.497, 5.395, 4.814]], "Si": [[2.753, 9.913, 1.805], [10.396, 0.335, 8.295], [9.768, 6.912, 8.23], [6.756, 3.489, 2.59], [6.012, 4.764, 4.578], [6.255, 8.453, 8.057], [9.21, 2.315, 1.2], [0.359, 9.008, 3.301], [0.638, 1.06, 2.882], [0.516, 10.193, 5.516], [4.567, 2.354, 1.159], [3.564, 2.395, 9.104], [8.535, 8.118, 3.715], [8.759, 9.277, 6.531], [0.219, 7.062, 10.307], [7.969, 4.524, 6.883], [5.637, 10.479, 1.964], [6.957, 6.422, 1.951], [7.559, 0.076, 4.296], [6.232, 2.665, 8.023], [4.364, 6.157, 0.468], [2.553, 1.702, 6.263], [1.456, 7.036, 5.211], [5.401, 1.872, 5.088], [3.959, 4.9, 9.118], [1.835, 9.592, 9.693]]}}, "structure_relaxed_by_dft": {"cubic_cell_side_angstrom": 10.755, "positions_angstrom": {"Al": [[4.95, 6.16, 6.38], [1.815, 6.852, 2.079], [9.804, 5.468, 4.82], [9.412, 2.884, 4.206], [5.405, 0.198, 9.776], [9.832, 5.155, 1.533]], "La": [[8.703, 9.711, 0.581], [0.287, 4.018, 7.716], [3.731, 9.61, 6.506], [2.696, 3.889, 3.839]], "Mg": [[2.459, 6.992, 8.126], [7.337, 5.581, 9.728], [8.39, 1.781, 9.193]], "N": [[1.868, 0.191, 6.102], [10.055, 10.398, 6.743], [4.221, 1.58, 10.404], [8.195, 9.362, 4.898], [9.69, 8.557, 2.545], [3.749, 1.942, 5.123], [6.003, 3.1, 4.064], [0.676, 8.516, 4.964], [1.752, 8.689, 2.34], [6.591, 5.218, 6.115], [6.684, 5.158, 3.021], [0.577, 6.421, 8.718], [9.14, 3.979, 5.744], [7.532, 3.66, 8.328], [0.175, 10.617, 3.885], [0.446, 6.237, 0.983]], "O": [[9.456, 7.907, 7.042], [6.661, 7.245, 8.988], [1.747, 6.286, 3.771], [4.32, 9.58, 2.326], [9.952, 4.685, 3.253], [5.201, 9.622, 8.616], [2.887, 9.915, 0.148], [3.366, 6.381, 9.897], [2.679, 3.779, 9.325], [6.462, 1.297, 8.874], [0.476, 5.852, 5.855], [10.17, 1.953, 8.292], [6.081, 2.238, 6.509], [8.82, 6.826, 4.574], [8.149, 5.81, 0.97], [7.43, 9.404, 7.466], [9.824, 3.642, 0.575], [8.514, 1.347, 4.512], [1.054, 0.115, 9.103], [5.097, 4.916, 10.332], [3.449, 3.268, 1.814], [2.112, 0.633, 2.229], [4.798, 3.364, 8.461], [3.2, 1.462, 7.842], [8.314, 2.862, 2.534], [0.716, 8.624, 10.385], [0.446, 2.48, 3.672], [6.143, 10.184, 0.429], [6.017, 0.355, 4.865], [7.228, 7.814, 2.725], [8.895, 5.588, 7.866], [10.307, 1.163, 1.633], [9.342, 7.369, 9.805], [3.899, 5.573, 7.658], [8.206, 1.447, 0.314], [5.017, 1.173, 2.188], [5.736, 6.883, 0.945], [6.048, 3.16, 1.179], [3.378, 6.125, 1.713], [2.765, 7.315, 6.136], [1.699, 3.084, 6.247], [9.211, 10.558, 9.273], [2.57, 8.884, 8.445], [7.129, 10.473, 2.713], [5.377, 7.837, 6.762], [4.492, 5.403, 4.796]], "Si": [[2.763, 9.906, 1.803], [10.396, 0.331, 8.296], [9.757, 6.918, 8.234], [6.753, 3.487, 2.588], [6.016, 4.775, 4.572], [6.24, 8.448, 8.053], [9.198, 2.303, 1.192], [0.372, 9.014, 3.296], [0.654, 1.072, 2.875], [0.516, 10.195, 5.512], [4.575, 2.353, 1.154], [3.564, 2.384, 9.106], [8.537, 8.131, 3.708], [8.752, 9.28, 6.535], [0.217, 7.054, 10.31], [7.96, 4.534, 6.879], [5.65, 10.472, 1.962], [6.956, 6.426, 1.944], [7.561, 0.084, 4.302], [6.234, 2.664, 8.022], [4.363, 6.161, 0.47], [2.555, 1.705, 6.268], [1.451, 7.031, 5.212], [5.395, 1.876, 5.087], [3.957, 4.892, 9.117], [1.842, 9.582, 9.693]]}}, "run_times": ["melt and quench on the learned potential PET-MAD-S 1.6 (with VASP's single points, to correct its pressure), 6 runs (98 to 103 atoms): 2,810 to 8,972 s each on 4 vCPUs (AMD EPYC, Intel Xeon).", "r²SCAN+rVV10 relaxation in VASP, 6 runs (98 to 103 atoms): 260 to 1,306 s each on 16 vCPUs (AMD EPYC, Intel Xeon).", "r²SCAN response to a field in VASP, 4 runs (98 to 101 atoms): 1,227 to 3,564 s each on 16 vCPUs (AMD EPYC, Intel Xeon).", "r²SCAN+rVV10 force constants in VASP, 4 runs (98 to 101 atoms): 428 to 795 s each on 16 vCPUs (AMD EPYC, Intel Xeon).", "r²SCAN+rVV10 elastic constants in VASP, 6 runs (98 to 103 atoms): 665 to 1,796 s each on 16 vCPUs (AMD EPYC, Intel Xeon).", "HSE06 levels in VASP, 4 runs (98 to 101 atoms): 183 to 352 s each on 16 vCPUs (AMD EPYC).", "r²SCAN optical spectrum in VASP, 4 runs (98 to 101 atoms): 419 to 777 s each on 16 vCPUs (AMD EPYC, Intel Xeon)."]}